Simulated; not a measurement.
{"formula": "Ni12ZnSb3", "space_group": "P4/mmm", "property": "electric field gradients and quadrupole couplings", "method": {"name": "r²SCAN", "program": "our DFT code", "known_error": "In our tests on 74 crystals, none a known magnet or with a U, 83 quadrupole couplings lay typically 10% from the measured ones, but small ones can be far off, and in four salts with nearly degenerate d orbitals Fe's Mössbauer splittings were mostly 1.6 to 3 times too large."}, "notes": ["The gradients are for atoms at rest. Vzz is the tensor's principal value of largest size. A coupling is the size of eQVzz/h, for the isotope's tabulated quadrupole moment Q (Stone, IAEA, INDC(NDS)-0833, 2021). A site's number counts its element's sites in the structure's order.", "Spin–orbit coupling is left out, which can move the gradients at and beside Sb. In our tests it moved some heavy elements' by next to nothing, and Bi's in Bi₂Se₃ by over half.", "The gradients are those of the magnetic state, whose order, uneven filling of the orbitals or slight distortion can give a site a gradient or an asymmetry that the structure's symmetry forbids. Where it makes a site's atoms differ, the largest is given. An NQR line leaves out the hyperfine field of that order, which would split it.", "The remaining notes are on the crystal's structure and ground state.", "r²SCAN can give a metal moments that are too large, or that the real one lacks, and can choose the wrong order."], "caution": "Some of these results are doubtful; see the notes after them.", "structure": {"cell": {"a": 3.672, "c": 14.434}, "sites": [["Ni", "1a", 0, 0, 0], ["Ni", "1b", 0, 0, 0.5], ["Ni", "2g", 0, 0, 0.2479], ["Ni", "4i", 0, 0.5, 0.1165], ["Ni", "4i", 0, 0.5, 0.3724], ["Zn", "1c", 0.5, 0.5, 0], ["Sb", "1d", 0.5, 0.5, 0.5], ["Sb", "2h", 0.5, 0.5, 0.2408]], "relaxed_in": "r²SCAN", "starting_structure": "a calculated one from the Alexandria database"}, "values": {"sites": {"Ni1": {"Vzz_1e21_V_per_m2": -0.31, "asymmetry": 0.0, "isotope": "61Ni", "quadrupole_coupling_size_MHz": 1.22, "highest_NQR_line_MHz": 0.612}, "Ni2": {"Vzz_1e21_V_per_m2": -5.22, "asymmetry": 0.0, "isotope": "61Ni", "quadrupole_coupling_size_MHz": 20.4, "highest_NQR_line_MHz": 10.2}, "Ni3": {"Vzz_1e21_V_per_m2": -5.42, "asymmetry": 0.0, "isotope": "61Ni", "quadrupole_coupling_size_MHz": 21.2, "highest_NQR_line_MHz": 10.6}, "Ni4": {"Vzz_1e21_V_per_m2": -2.96, "asymmetry": 0.13, "isotope": "61Ni", "quadrupole_coupling_size_MHz": 11.6, "highest_NQR_line_MHz": 5.81}, "Ni5": {"Vzz_1e21_V_per_m2": -5.47, "asymmetry": 0.07, "isotope": "61Ni", "quadrupole_coupling_size_MHz": 21.4, "highest_NQR_line_MHz": 10.7}, "Zn": {"Vzz_1e21_V_per_m2": 1.03, "asymmetry": 0.0, "isotope": "67Zn", "quadrupole_coupling_size_MHz": 3.04, "highest_NQR_line_MHz": 0.913}, "Sb1": {"Vzz_1e21_V_per_m2": 0.7, "asymmetry": 0.0, "Vzz_axis": "along c", "isotope": "121Sb", "quadrupole_coupling_size_MHz": 9.18, "highest_NQR_line_MHz": 2.75}, "Sb2": {"Vzz_1e21_V_per_m2": 1.92, "asymmetry": 0.0, "Vzz_axis": "along c", "isotope": "121Sb", "quadrupole_coupling_size_MHz": 25.3, "highest_NQR_line_MHz": 7.58}}}, "ground_state": {"method": "r²SCAN", "program": "our DFT code", "energy_above_hull_meV_per_atom": 20, "magnetic_order": "ferromagnetic", "kind_of_order_is_decided_in_this_method": false}, "notes_on_the_results": {"notes": ["By Löwdin's projections, Sb1's p orbital along the axis of Vzz holds 1.19 electrons, and the two across it 1.20 each on average; Sb2's p orbital along the axis of Vzz holds 1.20 electrons, and the two across it 1.21 each on average. These counts move charge from anions to cations, so they compare only between sites with like neighbours, and to about 0.03 electron. In our tests an imbalance of under 0.2 electron followed the gradient poorly.", "The gradient at Ni1, Ni2, Ni3, Ni4 and Ni5 is less sure than the known error says. In our repeats of gradients over 0.3 × 10²¹ V/m² that passed our other checks, our DFT code's and VASP's sizes differed by over a quarter at 17 of 48 sites of Ni and 12 of 44 of Ir, against 4% of all others.", "At Ni1, Ni2, Ni3, Ni4, Ni5 and Zn, a coarser mesh of k-points may change the gradient by up to a quarter, or by 0.04 × 10²¹ V/m² where it is small.", "The remaining notes are on the crystal's structure and ground state.", "The magnetic order is undecided, since the lowest states are too close to rank with confidence."]}, "run_times": {"this_property": ["Our DFT code, r²SCAN single point with electric field gradients, 2 runs (16 atoms, spin-polarised): 1.9 min (484 k-points) and 2.4 min (972 k-points) on 16 vCPUs (Intel Xeon).", "Our DFT code, r²SCAN single point (16 atoms, 1,568 k-points, spin-polarised): 7.0 min on 16 vCPUs (Intel Xeon).", "Together these used 3.0 vCPU-hours."]}}